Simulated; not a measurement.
{"formula": "Sr2Ca2CuCo3O12", "space_group": "Pm", "property": "band gap", "method": {"name": "HSE06, without phonons or spin–orbit coupling", "program": "dft", "known_error": "In our tests HSE06 and r²SCAN disagreed on which magnets are half-metals, as on Co₂MnSi and Co₂FeSi, and we have no test of one spin's gap against measurement."}, "notes": ["HSE06 exaggerates a metal's splitting of the spins, and can make a half-metal of one that really has no such gap, or no moments.", "The calculation keeps the crystal's symmetry, so it could miss a gap that needs orbitals or charges to order, or atoms to pair.", "The remaining notes are on the crystal's structure and ground state.", "r²SCAN binds monovalent Cu in oxides too weakly against divalent Cu and the metal, by about 0.1 eV for each Cu atom in our test against measurement. So it makes Cu₂O unstable against CuO and Cu, though the real one is stable.", "r²SCAN+U can choose the wrong magnetic order, or give one to a crystal that really has none."], "caution": "Some of these results are doubtful; see the notes after them.", "values": {"band_gap_eV": 0.0, "gap_of_one_spin_eV": 0.9, "sizes_of_the_largest_moments_within_atomic_spheres_μB": {"Co": 2.55, "Cu": 0.92, "O": 0.15}}, "structure": {"cell": {"a": 7.514, "b": 7.665, "c": 7.567, "beta": 89.89}, "sites": [["Sr", "1a", 0, 0, 0], ["Sr", "1a", -0.0052, 0, 0.5052], ["Sr", "1b", 0.013, 0.5, 0.4958], ["Sr", "1b", 0.5098, 0.5, 0.9872], ["Ca", "1a", 0.4926, 0, 0.5072], ["Ca", "1a", 0.4913, 0, 0.9974], ["Ca", "1b", 0.0195, 0.5, 0.9871], ["Ca", "1b", 0.51, 0.5, 0.481], ["Cu", "2c", 0.2557, 0.2502, 0.7456], ["Co", "2c", 0.2556, 0.2497, 0.2461], ["Co", "2c", 0.7509, 0.2507, 0.7462], ["Co", "2c", 0.7523, 0.2502, 0.2444], ["O", "1a", 0.2862, 0, 0.2597], ["O", "1a", 0.2495, 0, 0.731], ["O", "1a", 0.76, 0, 0.7823], ["O", "1a", 0.7292, 0, 0.2016], ["O", "1b", 0.2289, 0.5, 0.2284], ["O", "1b", 0.2609, 0.5, 0.759], ["O", "1b", 0.7618, 0.5, 0.2881], ["O", "1b", 0.728, 0.5, 0.7033], ["O", "2c", 0.2377, 0.2373, 0.0064], ["O", "2c", 0.2821, 0.2662, 0.4861], ["O", "2c", 0.5165, 0.2694, 0.2248], ["O", "2c", 0.5112, 0.2307, 0.7764], ["O", "2c", 0.7226, 0.2107, 0.4965], ["O", "2c", 0.784, 0.2945, -0.004], ["O", "2c", 0.9943, 0.2607, 0.7276], ["O", "2c", 0.9906, 0.2311, 0.2669]], "relaxed_in": "r²SCAN+U (U = 2.3 eV on Co)", "starting_structure": "a calculated one from the Materials Project"}, "ground_state": {"method": "r²SCAN+U", "program": "dft", "energy_above_hull_meV_per_atom": 118, "band_gap_eV": 0.0, "magnetic_order": "ferromagnetic"}, "notes_on_the_results": {"notes": ["It is a half-metal in HSE06: the minority spin has a gap of 0.90 eV, with the Fermi level about 0.1 eV above the gap's lower edge.", "HSE06's state is the lower of two that were found with the d or f orbitals filled differently, by 2 meV per atom.", "In r²SCAN+U it isn't a half-metal.", "HSE06's run for the gap ends with other moments than the ground state's: the net moment per formula unit goes from 7.66 to 7.00 μB and some moments are opposed to the others.", "The remaining notes are on the crystal's structure and ground state.", "The crystal's relaxation moved far from the starting structure.", "The crystal comes out as a metal with its U, which suits insulators: a U favours moments, and an order of charges or orbitals that would open a gap can be missed."]}, "run_times": {"this_property": ["HSE06 single point with band energies, 2 runs (40 atoms, 36 k-points, bands at 13 k-points, spin-polarised): 12 to 19 min each on 32 vCPUs (Intel Xeon).", "PBEsol+U single point, 6 runs (40 atoms, 8 k-points, spin-polarised): 42 to 53 s each on 4 vCPUs (Intel Xeon), summing to 4.5 min.", "PBEsol+U search for the lowest filling of the orbitals (40 atoms, 8 k-points, spin-polarised, light settings): 9.8 min on 16 vCPUs (Intel Xeon).", "Together these used 20 vCPU-hours."]}}